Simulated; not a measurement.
{"material": "amorphous SiO₂/largely crystalline HfO₂ with an oxide layer of 50% Ba and 50% Mg", "family": "dipole layers between amorphous silica and largely crystalline hafnia", "design": {"dopant": "Ba", "codopant": "Mg", "share": 50}, "added_cations_1e14_per_cm2": {"Ba": 3.63, "Mg": 3.63}, "method": "Learned potentials made this structure. NEP89 quenched the two films, and PET-MAD relaxed them, and then, with every mass set to 25 u, melted the middle of the stack at 5000 K, held it at 3200 K for 4.5 ps, cooled it to 1400 K in 9 ps and then to 100 K, and relaxed it. r²SCAN at 500 eV (PAW, Γ point, dipole correction) then relaxed it for up to 12 steps, towards 0.12 eV/Å. Atoms tagged 0 stayed where the potentials put them, and those tagged 2 moved as one body. The undoped stacks' and crystalline oxides' values were calculated beforehand in the DFT code, with the same PAW files. A threshold shift is the vacuum step of a blank, which is the same stack with a layer of HfO₂, less this stack's.", "check_against_measurements": "This method missed its check: for six elements, differences between mean shifts were 0.32 V off, where 0.25 was allowed and predicting no change gives 0.44. That supports a large change's direction, and not its size. The other quantities are unchecked. No measured shift was compared for Ba.", "limits": "There is no silicon channel, gate metal or fixed charge, and the layer was put at the interface by hand. The potentials have no explicit long-range electrostatics. PET-MAD's energies favour large dipoles more than r²SCAN's do, so it probably exaggerates differences between layers. The slab's free faces can set its gap. The melt's height is fixed by an assumed volume for each oxide, which the added thickness mostly repeats.", "note": "This is one small glass. Its step scatters from glass to glass by 0.6 to 1.2 V, depending on the layer, so only the mean of many is a prediction. A state's shares are as the DFT code divides it among the atoms, and another division would give other shares.", "zero_of_the_shifts": "The blank only adds HfO₂ to HfO₂, which should shift nothing, yet its vacuum step lies 0.26 ± 0.05 V from that of the stack with no layer, for an unknown cause. So the zero of these shifts is unsure by about that much, and those from the blank were mostly more negative than the measured ones.", "threshold_shift_of_all_cells_V": {"mean": -0.983, "standard_error": 0.074, "cells": 128, "mean_from_the_stack_with_no_layer": -0.718}, "r2SCAN": {"vacuum_step_hafnia_less_silica_eV": -1.339, "slab_gap_eV": 3.442, "highest_filled_state_shares": {"Si": 0.04, "O": 0.93, "Hf": 0.0, "Ba": 0.03, "Mg": 0.0}, "lowest_empty_state_shares": {"Si": 0.0, "O": 0.39, "Hf": 0.61, "Ba": 0.0, "Mg": 0.0}, "threshold_shift_V": -0.527, "largest_force_left_eV_per_angstrom": 0.075, "dopants": {"Ba": {"effective_coordination_number": 5.46, "oxygen_bond_angstrom": 2.69, "share_of_its_oxygens_on_Si": 0.74, "share_of_its_oxygens_on_Hf": 0.32}, "Mg": {"effective_coordination_number": 4.28, "oxygen_bond_angstrom": 2.043, "share_of_its_oxygens_on_Si": 0.5, "share_of_its_oxygens_on_Hf": 0.57}}, "Si_O_Si_bridges": 40, "oxygens_on_one_Si": 16, "O_O_bonds": 0}, "structure_from_the_learned_potentials": {"cell_angstrom": [10.5, 10.5, 29.0], "elements": "Si O O O O Si O Si O O O O O O O O Si O O O O Si Si O Si Si Si Si O O O O O O O O O Si O O O Si Si O O O Si O Si Si Si Si O O Si O O O O O O O Si Si O O Si Si O Si O O O O O O O Hf O O O O O O Hf Hf Hf Hf Hf Hf Hf O O Hf Hf Hf Hf Hf Hf Hf Hf Hf Hf O O O O O Hf O O O Hf O O Hf O O O O O O O O O O O O O Hf O O Hf O O O O O Hf O O O O O O Ba O O Ba O O O O Ba Mg Mg Mg Mg O Ba", "tags": "0000011001100101111111111000100010000001101111100111010010010100111111102211121211121211122221211111122122122111212211122212221222112222111221121111111111111111", "positions_angstrom": [[9.438, 1.567, 7.485], [3.667, 6.087, 7.644], [10.252, 8.343, 5.864], [7.912, 2.169, 7.637], [0.241, 3.894, 8.766], [2.217, 8.406, 13.465], [9.141, 2.426, 16.017], [0.986, 3.529, 7.392], [6.335, 0.138, 7.399], [5.918, 6.272, 12.295], [4.64, 0.704, 11.336], [3.45, 8.221, 9.167], [4.907, 9.695, 5.507], [1.665, 2.377, 10.602], [9.073, 8.654, 8.363], [2.553, 4.917, 9.989], [9.527, 8.281, 12.472], [6.308, 2.811, 11.684], [0.088, 5.128, 11.256], [2.719, 6.896, 13.202], [2.966, 9.361, 12.359], [6.006, 7.284, 11.039], [0.04, 1.83, 15.352], [0.547, 8.4, 13.144], [9.836, 4.735, 9.911], [6.342, 1.71, 7.754], [2.511, 9.424, 8.577], [1.383, 8.343, 6.068], [2.202, 9.079, 14.925], [2.467, 2.821, 7.515], [5.47, 8.047, 7.448], [5.261, 2.635, 6.938], [7.964, 4.13, 13.256], [9.355, 0.16, 6.704], [1.267, 4.969, 6.718], [10.402, 2.577, 6.629], [9.43, 6.233, 9.104], [3.481, 10.419, 5.919], [10.253, 1.352, 8.878], [1.791, 10.322, 9.675], [5.219, 6.605, 9.765], [2.72, 5.62, 6.398], [4.518, 5.841, 16.039], [8.506, 3.876, 10.484], [6.134, 1.663, 9.341], [5.375, 8.7, 11.52], [2.79, 3.608, 10.814], [7.583, 8.795, 6.119], [6.082, 9.27, 6.584], [5.318, 2.017, 10.662], [4.544, 9.882, 12.284], [8.879, 7.653, 9.631], [2.229, 6.995, 5.634], [0.126, 0.512, 11.45], [9.071, 9.065, 6.775], [2.196, 9.582, 5.349], [3.083, 3.916, 12.417], [1.453, 8.596, 7.674], [3.56, 4.339, 5.731], [7.435, 7.615, 10.336], [3.37, 10.364, 7.559], [9.833, 8.191, 10.85], [4.518, 7.212, 8.456], [3.714, 2.834, 6.418], [8.601, 1.854, 12.299], [8.768, 7.073, 13.116], [9.539, 0.623, 12.622], [7.87, 3.263, 11.898], [5.481, 5.826, 19.829], [0.83, 1.099, 10.108], [4.144, 2.96, 10.19], [3.457, 1.497, 5.488], [0.364, 9.799, 21.625], [3.868, 2.025, 21.833], [1.085, 2.874, 14.798], [7.614, 1.01, 18.464], [2.298, 0.368, 19.182], [7.367, 0.553, 23.214], [5.687, 3.24, 19.899], [7.363, 9.799, 21.626], [4.873, 5.235, 17.553], [7.638, 6.242, 18.379], [2.138, 3.391, 20.048], [5.615, 6.96, 23.644], [7.194, 4.701, 19.531], [3.866, 0.551, 23.212], [9.178, 2.366, 18.16], [7.307, 9.762, 19.397], [0.366, 9.302, 15.762], [2.115, 8.39, 22.109], [9.116, 3.143, 22.129], [9.114, 4.517, 23.598], [2.116, 1.703, 23.649], [8.974, 6.909, 16.855], [5.616, 8.39, 22.109], [0.496, 9.795, 19.503], [3.926, 4.443, 19.372], [5.715, 2.092, 17.992], [5.691, 7.189, 18.235], [1.844, 7.054, 17.549], [3.748, 9.556, 19.466], [7.364, 5.809, 23.224], [3.865, 5.81, 23.223], [5.653, 8.571, 19.98], [9.114, 6.958, 23.644], [5.614, 9.764, 23.576], [8.239, 5.575, 15.62], [2.113, 4.517, 23.598], [5.616, 3.142, 22.13], [4.905, 4.925, 14.757], [7.389, 3.521, 17.855], [5.186, 0.262, 18.631], [0.365, 5.809, 23.222], [7.103, 8.638, 17.801], [3.863, 4.55, 21.644], [0.366, 0.553, 23.212], [0.847, 8.914, 17.679], [9.099, 3.712, 19.869], [0.412, 7.101, 15.99], [0.364, 4.551, 21.642], [5.615, 4.518, 23.598], [7.366, 4.551, 21.643], [10.146, 0.691, 14.163], [0.366, 2.028, 21.834], [9.118, 9.762, 23.577], [2.114, 6.959, 23.642], [10.204, 1.06, 19.196], [3.865, 7.273, 21.827], [0.364, 7.272, 21.826], [9.116, 8.388, 22.109], [5.494, 7.162, 16.134], [10.424, 6.241, 18.321], [2.117, 3.142, 22.129], [9.116, 1.702, 23.651], [7.365, 7.272, 21.826], [7.367, 2.027, 21.835], [0.613, 0.768, 16.453], [0.467, 3.387, 17.997], [0.553, 4.694, 19.473], [5.618, 1.702, 23.651], [2.116, 9.764, 23.577], [2.34, 5.688, 18.998], [9.104, 8.922, 19.895], [3.86, 9.798, 21.624], [4.988, 10.325, 13.742], [1.709, 6.973, 10.638], [2.027, 8.47, 20.06], [8.963, 8.726, 15.886], [0.343, 5.184, 13.851], [2.92, 6.139, 16.128], [8.744, 9.703, 12.713], [3.741, 8.05, 18.102], [3.798, 2.831, 18.054], [6.686, 9.916, 15.499], [4.16, 5.51, 12.995], [7.356, 5.916, 13.703], [7.49, 3.621, 15.717], [1.937, 2.098, 18.475], [6.003, 2.111, 16.041], [3.739, 2.28, 14.415]]}, "structure_after_r2SCAN": {"cell_angstrom": [10.5, 10.5, 29.0], "elements": "Si O O O O Si O Si O O O O O O O O Si O O O O Si Si O Si Si Si Si O O O O O O O O O Si O O O Si Si O O O Si O Si Si Si Si O O Si O O O O O O O Si Si O O Si Si O Si O O O O O O O Hf O O O O O O Hf Hf Hf Hf Hf Hf Hf O O Hf Hf Hf Hf Hf Hf Hf Hf Hf Hf O O O O O Hf O O O Hf O O Hf O O O O O O O O O O O O O Hf O O Hf O O O O O Hf O O O O O O Ba O O Ba O O O O Ba Mg Mg Mg Mg O Ba", "tags": "0000011001100101111111111000100010000001101111100111010010010100111111102211121211121211122221211111122122122111212211122212221222112222111221121111111111111111", "positions_angstrom": [[9.438, 1.567, 7.485], [3.667, 6.087, 7.644], [10.252, 8.343, 5.864], [7.912, 2.169, 7.637], [0.241, 3.894, 8.766], [2.303, 8.384, 13.255], [9.411, 2.447, 15.67], [0.986, 3.529, 7.392], [6.335, 0.138, 7.399], [5.957, 6.408, 12.251], [4.55, 0.815, 11.265], [3.45, 8.221, 9.167], [4.907, 9.695, 5.507], [1.737, 2.366, 10.502], [9.073, 8.654, 8.363], [2.509, 4.887, 9.756], [9.561, 8.306, 12.425], [6.273, 2.835, 11.658], [0.087, 5.087, 11.231], [2.734, 6.874, 12.921], [2.969, 9.36, 12.127], [6.027, 7.361, 10.965], [0.321, 1.835, 15.08], [0.59, 8.471, 13.093], [9.817, 4.718, 9.893], [6.342, 1.71, 7.754], [2.511, 9.424, 8.577], [1.383, 8.343, 6.068], [2.442, 9.001, 14.724], [2.467, 2.821, 7.515], [5.47, 8.047, 7.448], [5.261, 2.635, 6.938], [7.919, 4.125, 13.236], [9.355, 0.16, 6.704], [1.267, 4.969, 6.718], [10.402, 2.577, 6.629], [9.43, 6.233, 9.104], [3.481, 10.419, 5.919], [10.253, 1.352, 8.878], [1.794, 10.317, 9.66], [5.231, 6.593, 9.749], [2.72, 5.62, 6.398], [4.692, 5.776, 15.69], [8.475, 3.877, 10.465], [6.194, 1.63, 9.346], [5.407, 8.815, 11.308], [2.826, 3.627, 10.628], [7.583, 8.795, 6.119], [6.082, 9.27, 6.584], [5.308, 2.074, 10.584], [4.524, 9.923, 12.11], [8.898, 7.661, 9.614], [2.229, 6.995, 5.634], [0.126, 0.543, 11.366], [9.071, 9.065, 6.775], [2.196, 9.582, 5.349], [3.164, 3.967, 12.194], [1.453, 8.596, 7.674], [3.56, 4.339, 5.731], [7.452, 7.655, 10.277], [3.37, 10.364, 7.559], [9.865, 8.216, 10.811], [4.518, 7.212, 8.456], [3.714, 2.834, 6.418], [8.585, 1.86, 12.294], [8.791, 7.092, 13.025], [9.56, 0.634, 12.532], [7.845, 3.265, 11.873], [5.694, 5.694, 19.439], [0.863, 1.109, 10.053], [4.204, 3.03, 9.985], [3.457, 1.497, 5.488], [0.614, 9.68, 21.206], [4.119, 1.906, 21.414], [1.35, 2.845, 14.458], [7.885, 0.896, 18.051], [2.568, 0.303, 18.824], [7.617, 0.433, 22.794], [5.906, 3.103, 19.492], [7.613, 9.679, 21.207], [5.075, 5.147, 17.175], [7.875, 6.151, 18.105], [2.377, 3.271, 19.62], [5.865, 6.84, 23.225], [7.416, 4.569, 19.145], [4.117, 0.432, 22.793], [9.414, 2.302, 17.786], [7.558, 9.652, 18.98], [0.565, 9.325, 15.435], [2.366, 8.271, 21.69], [9.366, 3.024, 21.71], [9.364, 4.398, 23.179], [2.367, 1.583, 23.23], [9.173, 6.972, 16.637], [5.866, 8.27, 21.69], [0.751, 9.759, 19.126], [4.14, 4.305, 18.952], [5.967, 1.976, 17.577], [5.925, 7.061, 17.879], [2.065, 7.042, 17.229], [3.999, 9.477, 19.055], [7.615, 5.69, 22.804], [4.115, 5.69, 22.804], [5.906, 8.456, 19.566], [9.365, 6.839, 23.225], [5.864, 9.644, 23.157], [8.466, 5.607, 15.439], [2.364, 4.398, 23.179], [5.867, 3.022, 21.711], [5.059, 4.85, 14.424], [7.604, 3.421, 17.465], [5.478, 0.116, 18.189], [0.615, 5.689, 22.803], [7.41, 8.461, 17.415], [4.114, 4.43, 21.225], [0.616, 0.433, 22.793], [1.082, 8.906, 17.335], [9.34, 3.609, 19.472], [0.594, 7.111, 15.704], [0.615, 4.431, 21.223], [5.865, 4.398, 23.178], [7.616, 4.432, 21.224], [10.331, 0.65, 13.987], [0.616, 1.908, 21.414], [9.368, 9.643, 23.158], [2.364, 6.839, 23.223], [10.47, 1.021, 18.82], [4.116, 7.154, 21.408], [0.615, 7.153, 21.406], [9.366, 8.269, 21.69], [5.73, 7.055, 15.743], [10.665, 6.235, 18.037], [2.368, 3.022, 21.71], [9.367, 1.582, 23.232], [7.615, 7.153, 21.407], [7.618, 1.908, 21.415], [0.932, 0.814, 16.195], [0.691, 3.36, 17.57], [0.805, 4.618, 19.07], [5.869, 1.582, 23.232], [2.367, 9.645, 23.158], [2.587, 5.586, 18.59], [9.357, 8.833, 19.474], [4.111, 9.678, 21.205], [4.986, 10.291, 13.575], [1.648, 6.905, 10.456], [2.279, 8.366, 19.631], [9.186, 8.78, 15.594], [0.472, 5.186, 13.795], [3.104, 6.102, 15.777], [8.752, 9.724, 12.645], [3.999, 7.975, 17.704], [4.042, 2.704, 17.602], [6.826, 9.771, 15.142], [4.211, 5.53, 12.758], [7.362, 5.97, 13.668], [7.738, 3.561, 15.318], [2.136, 1.981, 17.989], [6.273, 1.998, 15.645], [3.992, 2.297, 14.135]]}, "run_times": ["melt and quench of 2 cells with the learned potential PET-MAD, 64 runs (160 atoms): 2,010 to 4,848 s each on 4 vCPUs (AMD EPYC, Intel Xeon).", "r²SCAN relaxation, 128 runs (160 atoms): 110 to 1,041 s each on 16 vCPUs (AMD EPYC, Intel Xeon).", "HSE06 single point, 4 runs (160 atoms): 398 to 559 s each on 16 vCPUs (AMD EPYC)."]}